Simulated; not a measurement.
{"formula": "Zr2Pd2InBi", "space_group": "I-42d", "property": "infrared spectrum", "method": {"name": "r²SCAN, from the harmonic vibrations at Γ and the Born charges", "program": "dft", "known_error": "In our tests of r²SCAN on 200 measured infrared and Raman lines of 41 crystals, half of the frequencies were within 1.6% and nine in ten within 7%, soft ones worst, but no intensity was compared with a measurement."}, "notes": ["By symmetry, the optical modes are 2A1 + 4B1, seen in Raman spectra alone; 4B2 + 10E, seen in both Raman and infrared spectra; and 3A2, seen in neither.", "Only a few kinds of bond are examined in naming a mode's motion, so it may also stretch others.", "The lines are at their harmonic, transverse frequencies. Stability away from Γ wasn't calculated. Intensities are areas, averaged over directions and for a mole of the formula as it's written. A relative one has the largest as 100, and is null where symmetry forbids the line. Brackets give the direction of the field that is absorbed. Only the main shares of the kinetic energy are given.", "The values leave out spin–orbit coupling.", "The remaining notes are on the crystal's structure and ground state.", "Without spin–orbit coupling, the gap in r²SCAN of a compound of Pb, Bi or Po can be far wider than the real one, as it is in PbTe and Bi₂Te₃."], "structure": {"cell": {"a": 6.414, "c": 12.87}, "sites": [["Zr", "8c", 0, 0, 0.2447], ["Pd", "8d", 0.247, 0.25, 0.125], ["In", "4a", 0, 0, 0], ["Bi", "4b", 0, 0, 0.5]], "relaxed_in": "r²SCAN", "starting_structure": "a calculated one from the Open Quantum Materials Database"}, "values": {"infrared_active_lines": 14, "strongest_line_cm-1": 183, "its_intensity_km_per_mol": 484, "total_intensity_km_per_mol": 1123, "highest_polar_longitudinal_frequency_cm-1": 206, "lines": [{"frequency_cm-1": 83, "symmetry": "E (⊥ c)", "relative_intensity": 0, "raman_active": true, "kinetic_energy": "Bi 74%, Pd 18%"}, {"frequency_cm-1": 86, "symmetry": "B1", "relative_intensity": null, "raman_active": true, "kinetic_energy": "Bi 78%"}, {"frequency_cm-1": 93, "symmetry": "E (⊥ c)", "relative_intensity": 0, "raman_active": true, "kinetic_energy": "Bi 36%, In 33%, Pd 20%"}, {"frequency_cm-1": 94, "symmetry": "B2 (∥ c)", "relative_intensity": 0, "raman_active": true, "kinetic_energy": "Bi 45%, Pd 28%, In 24%"}, {"frequency_cm-1": 102, "symmetry": "E (⊥ c)", "relative_intensity": 0, "raman_active": true, "kinetic_energy": "In 61%, Zr 19%"}, {"frequency_cm-1": 110, "symmetry": "B1", "relative_intensity": null, "raman_active": true, "kinetic_energy": "In 63%, Zr 21%, Pd 16%"}, {"frequency_cm-1": 126, "symmetry": "E (⊥ c)", "relative_intensity": 0, "raman_active": true, "kinetic_energy": "Zr 52%, Pd 44%"}, {"frequency_cm-1": 134, "symmetry": "E (⊥ c)", "relative_intensity": 0, "raman_active": true, "kinetic_energy": "Pd 48%, Zr 45%"}, {"frequency_cm-1": 142, "symmetry": "A1", "relative_intensity": null, "raman_active": true, "kinetic_energy": "Pd 79%, Zr 21%"}, {"frequency_cm-1": 142, "symmetry": "A2", "relative_intensity": null, "raman_active": false, "kinetic_energy": "Pd 78%, Zr 22%"}, {"frequency_cm-1": 156, "symmetry": "B2 (∥ c)", "relative_intensity": 0, "raman_active": true, "kinetic_energy": "Pd 33%, Zr 26%, Bi 22%", "motion": "stretches Pd–Bi"}, {"frequency_cm-1": 158, "symmetry": "E (⊥ c)", "relative_intensity": 0, "raman_active": true, "kinetic_energy": "In 36%, Zr 27%, Bi 19%"}, {"frequency_cm-1": 161, "symmetry": "A2", "relative_intensity": null, "raman_active": false, "kinetic_energy": "Pd 92%"}, {"frequency_cm-1": 170, "symmetry": "B1", "relative_intensity": null, "raman_active": true, "kinetic_energy": "Pd 59%, Bi 21%, Zr 18%", "motion": "stretches Pd–Bi"}, {"frequency_cm-1": 172, "symmetry": "A1", "relative_intensity": null, "raman_active": true, "kinetic_energy": "Zr 79%, Pd 21%"}, {"frequency_cm-1": 174, "symmetry": "A2", "relative_intensity": null, "raman_active": false, "kinetic_energy": "Zr 70%, Pd 30%"}, {"frequency_cm-1": 177, "symmetry": "B2 (∥ c)", "relative_intensity": 23, "raman_active": true, "kinetic_energy": "Pd 61%, In 37%"}, {"frequency_cm-1": 183, "symmetry": "E (⊥ c)", "relative_intensity": 100, "raman_active": true, "kinetic_energy": "Zr 53%, Pd 40%"}, {"frequency_cm-1": 188, "symmetry": "B2 (∥ c)", "relative_intensity": 52, "raman_active": true, "kinetic_energy": "Pd 49%, Zr 44%", "motion": "stretches Pd–Bi"}, {"frequency_cm-1": 190, "symmetry": "E (⊥ c)", "relative_intensity": 23, "raman_active": true, "kinetic_energy": "Zr 47%, Pd 27%, In 19%"}, {"frequency_cm-1": 194, "symmetry": "E (⊥ c)", "relative_intensity": 12, "raman_active": true, "kinetic_energy": "Zr 51%, Pd 28%"}, {"frequency_cm-1": 195, "symmetry": "B1", "relative_intensity": null, "raman_active": true, "kinetic_energy": "Zr 51%, In 35%"}, {"frequency_cm-1": 198, "symmetry": "E (⊥ c)", "relative_intensity": 19, "raman_active": true, "kinetic_energy": "Zr 61%, In 19%, Pd 16%"}]}, "ground_state": {"method": "r²SCAN", "program": "dft", "energy_above_hull_meV_per_atom": 0, "magnetic_order": "none"}, "notes_on_the_results": {"notes": ["The Born charges, as means over directions and each element's atoms, are 2.67 for Zr, −3.37 for Pd, 0.71 for In and 0.67 for Bi. A line's dipole needn't follow from the mean Born charges, since their principal values run from 2.18 to 3.19 for Zr."]}, "run_times": {"this_property": ["r²SCAN DFPT Γ-point phonons, permittivity and Born charges with their ground state (12 atoms, 147 k-points, further k-points of its own for the field's response): 99 s on 16 vCPUs (AMD EPYC)."]}}